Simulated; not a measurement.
{"formula": "Sr3MnN3", "space_group": "P6_3/m", "property": "magnetocrystalline anisotropy and orbital moments", "method": {"name": "r²SCAN with spin–orbit coupling, in the projected form, by second variation, summed by tetrahedra", "program": "dft", "known_error": "On 20 ferromagnetic metals in our tests, given their measured structures and orders, it had the measured easy direction for 16 and the anisotropy constant within a factor of two for 10, but another order can reverse its sign. r²SCAN has no unique form for spins that can tilt. On 60 random magnets with small cells, in the DFT code but with smearing, older PAW data and coarser k-meshes, the spin–orbit part in its multicollinear form, which we trust less, differed from the projected form's by a median of 21%, and had the other sign for 6. In the projected form, second variation came within 10% of self-consistent runs for 56 of the 58 of those that had both."}, "notes": ["The anisotropy is for 0 K, and includes the dipolar energy. We haven't tested the orbital moments against measurements.", "The remaining notes are on the crystal's structure and ground state.", "r²SCAN can give a metal moments that are too large, or that the real one lacks, and can choose the wrong order."], "caution": "The crystal's structure or ground state is in some doubt; see the notes after the results.", "structure": {"cell": {"a": 7.634, "c": 5.274}, "sites": [["Sr", "6h", 0.3635, 0.0889, 0.25], ["Mn", "2c", "1/3", "2/3", 0.25], ["N", "6h", 0.1203, 0.6942, 0.25]], "relaxed_in": "r²SCAN", "starting_structure": "a calculated one from the Materials Project"}, "values": {"anisotropy_constant_MJ_per_m3": 0.12, "anisotropy_energy_meV_per_magnetic_atom": 0.1, "easy_axis": "c", "direction_is_clear_of_the_k_point_error": true, "spin_magnetisation_T": 0.18, "orbital_moments_μB": {"spins along c": {"Mn": -0.02}, "spins along a": {"Mn": 0.001}}}, "ground_state": {"method": "r²SCAN", "program": "dft", "energy_above_hull_meV_per_atom": 0, "magnetic_order": "ferromagnetic"}, "notes_on_the_results": {"notes": ["Spin–orbit coupling is added to the collinear state by second variation. In r²SCAN the spin moments within atomic spheres are Mn 1.29 μB.", "The easy axis is c. Spins at right angles to it, along a, cost 0.103 meV per magnetic atom more, so K = 0.125 MJ/m³, to within about 0.048 from the k-points and how they are summed.", "In meV per magnetic atom, the energy along a less that along c is made of +0.099 from spin–orbit coupling in second variation with smearing, +0.005 from removing the smearing and −0.001 from the dipolar fields between the atoms (without a sample's shape). Half the change in each element's spin–orbit energy is Sr +0.019, Mn +0.074, N +0.001. That splits what two elements cause together equally between them, and would add up to the first part if second order were exact.", "Orbital moments are means over a site's atoms, projected on orthogonalised (Löwdin) atomic orbitals, in second variation, and positive where parallel to the atom's spin.", "The anisotropy field 2|K|/M would be 1.79 T and the hardness 2.26, but no field, magnetic hardness or energy product is given as a value where μ₀M is under 0.2 T.", "The dipolar part is summed over the spin density of the run without spin–orbit coupling. It leaves out each atom's field on itself, taking an atom to be all the points that lie nearest to it. With touching spheres as the atoms, it would be +0.005 meV per magnetic atom, in place of −0.001.", "In its projected form, r²SCAN sees the spin density only along the direction that is being tested, so a tilt of the spins away from that direction has no exchange field.", "The finest k-mesh has 1,400 points. The directions' energies are summed on it by tetrahedra, which have no smearing but converge more slowly with the k-mesh. The density, the spin and orbital moments and the elements' shares have a Gaussian smearing of 0.1 eV. The PAW data and the cutoff, of 561 eV, are the defaults of the DFT code.", "The remaining notes are on the crystal's structure and ground state.", "Learned potentials relaxed some other structures of this formula and put them higher, and DFT didn't calculate them, so one may still be lower.", "Without a U, r²SCAN may turn an insulating nitride with moments into a metal: in our tests HSE06 opened a gap of over 0.3 eV in 12 of 40 such metals."]}, "run_times": {"this_property": ["r²SCAN single point (14 atoms, 175 k-points, spin-polarised): 27 s on 4 vCPUs (Intel Xeon).", "NumPy and SciPy, dipolar sum over the spin density: 12 s on 4 vCPUs (Intel Xeon).", "r²SCAN single point with force-theorem magnetic anisotropy, continued from the converged state (14 atoms, 175 k-points, 1,400-point k-mesh for the non-self-consistent bands, spin-polarised): 3.6 min on 4 vCPUs (Intel Xeon).", "Together these used 17 vCPU-minutes."]}}